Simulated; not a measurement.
{"formula": "FeRu5", "space_group": "Amm2", "property": "magnetic ground state among collinear orders", "method": {"name": "r²SCAN", "program": "dft", "known_error": "On metals of V to Ni other than oxides and halides in our tests, it told rightly whether a magnet has a net moment or is an antiferromagnet in 82 of 96, made strong magnets' net moments 14% too large on average, and gave moments to 13 of 22 that have no magnetic order. Its competing phases and elements may have used any of our builds. Put on one zero, their energies agreed within 0.13 meV per atom in nine of ten, but about one magnetic run in fifty ended in another state."}, "notes": ["The moments are spins alone, and a site's is that within a sphere whose radius is about 0.4 of its atom's shortest bond.", "A label such as Ru3 counts that element's sites, in the structure's order.", "r²SCAN puts the magnetic metals Cr, Fe and Co too low in energy beside many of their compounds, so one that has been made can seem unstable, most of all where that element is among its competing phases.", "Plain r²SCAN's moments in the antiferromagnetic metals that we tested were about right where the measured ones are large, but 1 to 2 μB too high where those are about 2 μB or less. Plain r²SCAN also gives moments, small or large, to many metals that have no magnetic order."], "caution": "Some of these results are doubtful; see the notes after them.", "values": {"magnetic_order": "antiferromagnetic", "kind_of_order_is_decided_in_this_method": true, "net_moment_μB_per_formula_unit": 0.0, "site_moments_μB": {"Fe": [2.8, -2.8], "Ru3": [0.26, -0.26], "Ru5": [0.09, -0.09]}, "list_of_orders": [{"order": "the ground state's order (spins opposed in all of the Fe–Fe pairs at 2.70 Å, none at 4.25 Å and half at 7.08 Å)", "energy_meV_per_magnetic_atom": -92}, {"order": "spins opposed in half of the Fe–Fe pairs at 2.70 Å, none at 4.25 Å and 1/4 at 7.08 Å", "energy_meV_per_magnetic_atom": -37}, {"order": "parallel spins", "energy_meV_per_magnetic_atom": 0}, {"order": "spins opposed in none of the Fe–Fe pairs at 2.70 Å, none at 4.25 Å and all at 7.08 Å", "energy_meV_per_magnetic_atom": 3.9}]}, "structure": {"cell": {"a": 4.244, "b": 2.705, "c": 13.862}, "sites": [["Fe", "2a", 0, 0, 0], ["Ru", "2a", 0, 0, 0.3355], ["Ru", "2a", 0, 0, 0.6671], ["Ru", "2b", 0.5, 0, 0.1117], ["Ru", "2b", 0.5, 0, 0.448], ["Ru", "2b", 0.5, 0, 0.78]], "relaxed_in": "r²SCAN", "starting_structure": "a calculated one from the Alexandria database"}, "ground_state": {"method": "r²SCAN", "program": "dft", "energy_above_hull_meV_per_atom": 52}, "notes_on_the_results": {"notes": ["By their coarse meshes of k-points, the list's energies can be several meV off.", "Spins are opposed in all of the Fe–Fe pairs at 2.70 Å. The spins form alternating (011) layers, 2.7 Å apart.", "This is the lowest state found from nine collinear starts. The list's distances and energies, per Fe, are from rougher runs with fewer k-points, on the structure relaxed from parallel spins. With the two compared states relaxed and with the full k-points, this state lies 98 meV per Fe below parallel spins. The list leaves out further states, from +32 up."]}}